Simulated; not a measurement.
{"formula": "Sb2Te2O7", "space_group": "C2/m", "property": "band gap", "method": {"name": "HSE06, without phonons or spin–orbit coupling, but for the values that name the coupling", "program": "dft", "known_error": "In our tests on 31 oxides and halides of Zn, Cd, Ga, In, Ge, Sn or Sb, HSE06's gap was nearly always narrower than the measured one, by 0.55 eV on average."}, "notes": ["HSE06's band edges were sought on its k-mesh, at points where the ground state's bands lie at or near their edges, and where its own levels pointed to a narrower gap. So a place that symmetry doesn't fix is usually taken from those bands, and is only rough.", "The change that spin–orbit coupling makes to the gap is from HSE06 made self-consistent with it.", "Coordinates of k are in the reciprocal axes of the conventional cell."], "structure": {"cell": {"a": 8.134, "b": 7.549, "c": 5.798, "beta": 100.29}, "sites": [["Sb", "4g", 0, 0.2847, 0], ["Te", "4i", 0.2443, 0, 0.5604], ["O", "2c", 0, 0, 0.5], ["O", "4i", 0.4768, 0, 0.2106], ["O", "8j", 0.2476, 0.1914, 0.7713]], "relaxed_in": "r²SCAN+rVV10", "starting_structure": "a calculated one from the Alexandria database"}, "values": {"band_gap_eV": 3.48, "gap_type": "indirect, but nearly direct", "valence_top_at": "near k = (0.06, 0, −0.36)", "conduction_bottom_at": "Γ", "least_direct_gap_eV": 3.49, "least_direct_gap_at": "Γ", "band_gap_with_spin_orbit_eV": 3.41, "least_direct_gap_with_spin_orbit_eV": 3.43}, "ground_state": {"method": "r²SCAN+rVV10", "program": "dft", "energy_above_hull_meV_per_atom": 124, "band_gap_eV": 2.77, "band_gap_with_spin_orbit_eV": 2.71, "magnetic_order": "none"}, "run_times": {"this_property": ["HSE06 single point with band energies, 2 runs (11 atoms): 9 s (3×3×3 k-mesh, bands at 1 k-point) and 17 s (54 k-points, bands at 5 k-points) on 16 vCPUs (AMD EPYC).", "HSE06+SOC single point with band energies (11 atoms, 3×3×3 k-mesh, bands at 1 k-point): 43 s on 16 vCPUs (AMD EPYC).", "Together these used 18 vCPU-minutes."]}}